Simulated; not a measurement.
{"material": "amorphous Ga₀.₇La₀.₃O₁.₅ on Si", "family": "amorphous insulators on silicon, germanium and other cubic channels", "design": {"channel": "Si", "host": "Ga", "guest": "La", "share": 0.3, "nitrogen": 0}, "what": "one cell of amorphous Ga₀.₇La₀.₃O₁.₅", "formula": "Ga31La13O66", "method": "Quenched from the melt with the learned potential PET-MAD, which also gave the vibrations, and relaxed with its cell in r²SCAN (our DFT code). The gap with vibrations is from one snapshot, so its difference from the gap at rest is noisy. A gap is at Γ. It passes over one filled level for every 20 anions, and up to as many empty ones that are spread over fewer than ten atoms. The optical permittivity is from r²SCAN in VASP.", "check_against_measurements": {"summary": "This method failed its check, against internal photoemission from one group on 12 channels and photoemission from seven groups on silicon. Between channels, a change in the insulator's conduction edge over the channel's valence edge was 0.68 eV off (root mean square), where 0.5 was allowed and predicting no change gives 0.70. A change of insulator was 0.69 eV off for electrons, against 0.64, and 0.87 for holes, against 0.92. Without silica, both were about twice as far off as predicting no change. Against internal photoemission, the conduction edges of insulators other than silica lay 0.5 eV too low on silicon, on average, and 0.5 eV too high on germanium. Barriers for holes were 0.7 eV too high on average, and Al₂O₃'s and HfO₂'s on silicon 0.9 to 2.3 eV too high. Nine of the alloy channels weren't compared, SiGe among them. The channel's gap, which the barrier for electrons subtracts, is unchecked, as are the density, the permittivity and the bonds.", "properties": {}}, "caveats": ["By our own rule, a cell is partly crystallised if its cations' strongest Bragg peak is over half a perfect crystal's. Glassy ones have 0.15 to 0.4 of it, and some lie between.", "The hybrid's gaps of these glasses can miss those of real films by about 2 eV either way. Silica's is 9.9 eV against a measured 8.9 (Afanas'ev and Stesmans, 2000)."], "quench_ps": 13.8, "partly_crystallised": false, "density_g_cm3": 5.408, "optical_permittivity_zz": 3.597, "gap_ev": {"r2scan": 3.362, "hse06": 4.438, "dielectric_dependent_pbe0": 5.441, "dielectric_dependent_pbe0_with_vibrations": 5.312}, "cations": {"Ga": {"anions_around": 4.355, "median_bond_angstrom": 1.876}, "La": {"anions_around": 7.077, "median_bond_angstrom": 2.531}}, "largest_force_left_ev_angstrom": 0.038, "structure_from_learned_potential": {"lattice_angstrom": [[11.55, 0.0, 0.0], [0.0, 11.55, 0.0], [0.0, 0.0, 11.55]], "sites_fractional": [["O", 0.9759, 0.8042, 0.1795], ["O", 0.4094, 0.8847, 0.4825], ["O", 0.3635, 0.0313, 0.6849], ["La", 0.2864, 0.0954, 0.1209], ["O", 0.8437, 0.6181, 0.5269], ["Ga", 0.5753, 0.0735, 0.0407], ["O", 0.9399, 0.8234, 0.6567], ["O", 0.7198, 0.7543, 0.6969], ["O", 0.8915, 0.3818, 0.7036], ["La", 0.8599, 0.1754, 0.2042], ["O", 0.1359, 0.2417, 0.9268], ["Ga", 0.5088, 0.086, 0.6249], ["O", 0.4691, 0.3124, 0.1358], ["O", 0.9343, 0.0201, 0.3164], ["Ga", 0.4626, 0.2253, 0.8615], ["O", 0.5625, 0.1081, 0.4772], ["Ga", 0.066, 0.3887, 0.32], ["Ga", 0.5321, 0.6598, 0.4671], ["Ga", 0.7721, 0.7591, 0.5364], ["Ga", 0.2542, 0.2119, 0.4223], ["Ga", 0.1858, 0.3173, 0.7951], ["O", 0.5564, 0.3524, 0.8993], ["O", 0.4319, 0.1167, 0.9722], ["Ga", 0.2572, 0.9072, 0.4261], ["O", 0.2894, 0.6258, 0.9296], ["O", 0.7932, 0.0115, 0.7678], ["O", 0.544, 0.9249, 0.0932], ["O", 0.1204, 0.963, 0.7141], ["O", 0.668, 0.1323, 0.9258], ["O", 0.3622, 0.3255, 0.4652], ["O", 0.7555, 0.3527, 0.172], ["Ga", 0.4086, 0.8756, 0.6445], ["O", 0.1549, 0.2231, 0.67], ["O", 0.1022, 0.8746, 0.4797], ["O", 0.3734, 0.6089, 0.4564], ["O", 0.556, 0.58, 0.6036], ["Ga", 0.6942, 0.5832, 0.9702], ["Ga", 0.9064, 0.6687, 0.1238], ["Ga", 0.4175, 0.3418, 0.3024], ["O", 0.0338, 0.6271, 0.0296], ["La", 0.9992, 0.3997, 0.0048], ["O", 0.8888, 0.5816, 0.2492], ["O", 0.343, 0.3313, 0.8195], ["O", 0.5654, 0.5875, 0.0766], ["O", 0.228, 0.7567, 0.3397], ["Ga", 0.3108, 0.8135, 0.2053], ["O", 0.5749, 0.6031, 0.8651], ["Ga", 0.0392, 0.1251, 0.9545], ["La", 0.0803, 0.8524, 0.9919], ["O", 0.8045, 0.4873, 0.9086], ["O", 0.6262, 0.7886, 0.4722], ["O", 0.6348, 0.1266, 0.1827], ["O", 0.658, 0.341, 0.5847], ["Ga", 0.9705, 0.9621, 0.4632], ["Ga", 0.5807, 0.6735, 0.7261], ["O", 0.3213, 0.9608, 0.2767], ["La", 0.4493, 0.7769, 0.9589], ["Ga", 0.6156, 0.2863, 0.1848], ["Ga", 0.1054, 0.8061, 0.6533], ["O", 0.7177, 0.8499, 0.2286], ["O", 0.307, 0.5422, 0.689], ["O", 0.8008, 0.2411, 0.4016], ["Ga", 0.8654, 0.8857, 0.2631], ["La", 0.9312, 0.5766, 0.7082], ["O", 0.6089, 0.5816, 0.3519], ["La", 0.5501, 0.9321, 0.332], ["O", 0.5761, 0.3233, 0.3419], ["O", 0.5686, 0.9466, 0.6653], ["O", 0.8171, 0.9747, 0.0601], ["Ga", 0.2029, 0.592, 0.8001], ["Ga", 0.523, 0.6092, 0.2251], ["O", 0.8959, 0.2002, 0.9701], ["O", 0.1075, 0.2643, 0.4109], ["Ga", 0.2893, 0.5997, 0.3105], ["O", 0.4631, 0.7566, 0.2483], ["O", 0.003, 0.3234, 0.1896], ["O", 0.9412, 0.0638, 0.5796], ["Ga", 0.6518, 0.2393, 0.4623], ["Ga", 0.2117, 0.0738, 0.6471], ["La", 0.4104, 0.4497, 0.0022], ["Ga", 0.6804, 0.8988, 0.7647], ["Ga", 0.2689, 0.6422, 0.5725], ["Ga", 0.9483, 0.9742, 0.7156], ["O", 0.6397, 0.8536, 0.9105], ["O", 0.9614, 0.4409, 0.4319], ["O", 0.2873, 0.6584, 0.1524], ["La", 0.4539, 0.4005, 0.6271], ["Ga", 0.1878, 0.588, 0.056], ["O", 0.3112, 0.2208, 0.2735], ["O", 0.0993, 0.7161, 0.7996], ["Ga", 0.7036, 0.8586, 0.0648], ["O", 0.0987, 0.0428, 0.0751], ["O", 0.9766, 0.9987, 0.8785], ["O", 0.1987, 0.4336, 0.0496], ["O", 0.2357, 0.0678, 0.4867], ["Ga", 0.8122, 0.0593, 0.9255], ["La", 0.959, 0.2698, 0.5516], ["O", 0.8682, 0.837, 0.4259], ["O", 0.2762, 0.8736, 0.0538], ["O", 0.7805, 0.708, 0.0327], ["La", 0.7727, 0.4608, 0.3624], ["O", 0.5274, 0.2112, 0.7172], ["O", 0.1517, 0.5226, 0.3154], ["La", 0.0178, 0.6666, 0.395], ["La", 0.7242, 0.3113, 0.7997], ["O", 0.2666, 0.7917, 0.6274], ["O", 0.1066, 0.4603, 0.8083], ["O", 0.4026, 0.4966, 0.2514], ["O", 0.4572, 0.7722, 0.7574], ["O", 0.1058, 0.6389, 0.5769]]}, "structure_after_r2scan": {"lattice_angstrom": [[11.468, -0.16, -0.015], [-0.16, 11.634, -0.06], [-0.015, -0.06, 11.563]], "sites_fractional": [["O", 0.9772, 0.8079, 0.1752], ["O", 0.4111, 0.8873, 0.4866], ["O", 0.3601, 0.0328, 0.6845], ["La", 0.2983, 0.0894, 0.1269], ["O", 0.8451, 0.6208, 0.5267], ["Ga", 0.5763, 0.0694, 0.0347], ["O", 0.9356, 0.8228, 0.6513], ["O", 0.7184, 0.7592, 0.6994], ["O", 0.8887, 0.3745, 0.7042], ["La", 0.8539, 0.1729, 0.2026], ["O", 0.1304, 0.2488, 0.923], ["Ga", 0.5063, 0.0891, 0.6261], ["O", 0.4594, 0.3072, 0.1365], ["O", 0.9407, 0.0239, 0.3144], ["Ga", 0.4564, 0.2262, 0.8625], ["O", 0.5601, 0.1074, 0.4781], ["Ga", 0.0641, 0.3887, 0.3237], ["Ga", 0.5407, 0.6595, 0.4699], ["Ga", 0.7841, 0.7646, 0.5434], ["Ga", 0.2491, 0.212, 0.4254], ["Ga", 0.1826, 0.3193, 0.7915], ["O", 0.5537, 0.3507, 0.9077], ["O", 0.432, 0.1132, 0.969], ["Ga", 0.2614, 0.9063, 0.4259], ["O", 0.2876, 0.6263, 0.9284], ["O", 0.7956, 0.0146, 0.7645], ["O", 0.5433, 0.9238, 0.0923], ["O", 0.1192, 0.9596, 0.7131], ["O", 0.6711, 0.1311, 0.9226], ["O", 0.3617, 0.3254, 0.467], ["O", 0.7515, 0.3517, 0.1675], ["Ga", 0.409, 0.8774, 0.6486], ["O", 0.1547, 0.2212, 0.6674], ["O", 0.1062, 0.8726, 0.4795], ["O", 0.377, 0.6152, 0.456], ["O", 0.5566, 0.5805, 0.6061], ["Ga", 0.6921, 0.5829, 0.9698], ["Ga", 0.9068, 0.6712, 0.1212], ["Ga", 0.4135, 0.3414, 0.3034], ["O", 0.0341, 0.6302, 0.0278], ["La", 0.9966, 0.3972, 0.0073], ["O", 0.8918, 0.5809, 0.2439], ["O", 0.3412, 0.3331, 0.8202], ["O", 0.5639, 0.5858, 0.0778], ["O", 0.2288, 0.7547, 0.3381], ["Ga", 0.3151, 0.809, 0.2068], ["O", 0.5731, 0.6033, 0.8649], ["Ga", 0.0443, 0.1244, 0.9551], ["La", 0.0853, 0.8516, 0.9866], ["O", 0.8008, 0.4874, 0.908], ["O", 0.6344, 0.7904, 0.4763], ["O", 0.6296, 0.1274, 0.1785], ["O", 0.6517, 0.3434, 0.5825], ["Ga", 0.9792, 0.9638, 0.4591], ["Ga", 0.5797, 0.6765, 0.7283], ["O", 0.3301, 0.9565, 0.2792], ["La", 0.4519, 0.7725, 0.9621], ["Ga", 0.6091, 0.2847, 0.1801], ["Ga", 0.1042, 0.8031, 0.6507], ["O", 0.7195, 0.8535, 0.2289], ["O", 0.3051, 0.5436, 0.6868], ["O", 0.7951, 0.2391, 0.3998], ["Ga", 0.87, 0.8872, 0.2625], ["La", 0.9307, 0.5679, 0.7024], ["O", 0.6139, 0.5827, 0.3523], ["La", 0.5548, 0.9298, 0.3383], ["O", 0.5735, 0.3221, 0.3383], ["O", 0.5665, 0.9533, 0.6699], ["O", 0.8152, 0.9822, 0.0623], ["Ga", 0.2013, 0.5932, 0.7978], ["Ga", 0.5251, 0.6096, 0.2273], ["O", 0.9007, 0.1974, 0.9755], ["O", 0.1036, 0.2661, 0.4141], ["Ga", 0.2914, 0.5984, 0.3114], ["O", 0.468, 0.7553, 0.2505], ["O", 0.9969, 0.3242, 0.1933], ["O", 0.9464, 0.0612, 0.5778], ["Ga", 0.6451, 0.2418, 0.4605], ["Ga", 0.2089, 0.0732, 0.6457], ["La", 0.4059, 0.4485, 0.0074], ["Ga", 0.6791, 0.9021, 0.7645], ["Ga", 0.2713, 0.6437, 0.5716], ["Ga", 0.9489, 0.9728, 0.7142], ["O", 0.6435, 0.8578, 0.9114], ["O", 0.9582, 0.4409, 0.4351], ["O", 0.2934, 0.6532, 0.1528], ["La", 0.452, 0.402, 0.6294], ["Ga", 0.1868, 0.591, 0.0549], ["O", 0.3029, 0.221, 0.276], ["O", 0.0964, 0.7144, 0.7965], ["Ga", 0.7047, 0.8615, 0.0664], ["O", 0.1129, 0.0421, 0.0672], ["O", 0.9769, 0.997, 0.8793], ["O", 0.1942, 0.4374, 0.0517], ["O", 0.2317, 0.0672, 0.4851], ["Ga", 0.8151, 0.0592, 0.924], ["La", 0.9521, 0.2649, 0.5492], ["O", 0.8746, 0.8378, 0.4219], ["O", 0.2786, 0.8656, 0.0563], ["O", 0.7785, 0.7098, 0.0337], ["La", 0.7731, 0.4587, 0.3547], ["O", 0.5239, 0.2147, 0.7194], ["O", 0.1515, 0.5222, 0.3196], ["La", 0.0187, 0.6673, 0.3934], ["La", 0.7195, 0.3107, 0.8043], ["O", 0.2673, 0.7907, 0.6315], ["O", 0.1047, 0.46, 0.8047], ["O", 0.4036, 0.4949, 0.2541], ["O", 0.4582, 0.7743, 0.7601], ["O", 0.1061, 0.6391, 0.5742]]}, "run_times": ["r²SCAN and HSE06 on the channel's crystal in our DFT code (8 atoms): 26 s on 16 vCPUs (Intel Xeon).", "melt, quench and vibrations of the glass with PET-MAD, 6 runs (110 atoms): 2,266 to 2,457 s each on 4 vCPUs (AMD EPYC).", "r²SCAN relaxation of the glass in our DFT code, 6 runs (110 atoms): 172 to 294 s each on 16 vCPUs (AMD EPYC, Intel Xeon).", "levels of the glass in our DFT code, once with HSE06 and twice with dielectric-dependent PBE0, 6 runs (110 atoms): 344 to 837 s each on 16 vCPUs (AMD EPYC, Intel Xeon).", "melt and quench of the insulator on the channel with PET-MAD, 10 runs (229 atoms): 842 to 1,359 s each on 16 vCPUs (AMD EPYC).", "r²SCAN relaxation of the stack in our DFT code, 10 runs (229 atoms): 112 to 418 s each on 16 vCPUs (AMD EPYC, Intel Xeon)."]}